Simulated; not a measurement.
{"formula": "InBi", "space_group": "P4/nmm", "property": "relaxed structure and formation energy", "method": {"name": "r²SCAN+rVV10", "program": "dft", "known_error": "On layered crystals in our tests, it missed measured formation enthalpies by 0.08 eV per atom and volumes by 1.9% on average."}, "notes": ["The values with spin–orbit coupling rest on a further run, with no atom moved. All the others leave it out.", "The hull is built from a list of measured and predicted phases of these elements, in the same method. Most of those were relaxed by a learned potential and then loosely by DFT, which in a few left the potential's cell as it was.", "Without spin–orbit coupling, which lowers free atoms of Tl, Pb, Bi and Po, the cohesive energy is too high.", "The states at the Fermi level are averaged over about 0.1 eV.", "The formation energy is relative to fcc In and rhombohedral Bi.", "A real form can lie above another if it is made at high pressure or temperature. DFT can also misrank two forms, as r²SCAN puts rutile above anatase, and hcp Co above bcc."], "caution": "Some of these results are doubtful; see the notes after them.", "values": {"formation_energy_eV_per_atom": -0.027, "energy_above_hull_meV_per_atom": 12, "cohesive_energy_eV_per_atom": 2.62, "band_gap_eV": 0.0, "states_at_fermi_level_per_eV_per_atom": 0.23, "unenhanced_sommerfeld_coefficient_mJ_per_K2_per_mol_of_atoms": 0.55, "density_g_per_cm3": 8.82, "volume_Å3_per_atom": 30.49, "magnetic_order": "none", "formation_energy_with_spin_orbit_eV_per_atom": -0.027, "band_gap_with_spin_orbit_eV": 0.0, "states_at_fermi_level_with_spin_orbit_per_eV_per_atom": null, "dimensions_of_bonding": 2, "is_polar": false, "nearest_neighbours_Å": {"In–Bi": 3.08}, "neighbours": {"In": "4 Bi at 3.08 Å and 4 In at 3.44 Å", "Bi": "4 In at 3.08 Å"}, "shortest_distances_of_other_pairs_Å": {"Bi–Bi": 3.7}, "lowest_mixture_of_other_formulas": [{"formula": "Bi", "share_of_atoms": 0.5}, {"formula": "In", "share_of_atoms": 0.5}], "energy_above_that_mixture_meV_per_atom": -27}, "measured": ["Measured at an unlisted temperature: a = 5.005 Å and c = 4.771 Å (Wyckoff, Crystal Structures, volume 1, 1963; COD 9008957). The relaxed volume is 2.0% larger. In the measured cell, the relaxed fractional coordinates put every atom within 0.13 Å of its measured place.", "The measured melting point is 383 K (quoted by Robinson and Bever, 1965).", "Measured: volume 29.88 Å³/atom (diffraction)."], "structure": {"origin_choice": 2, "cell": {"a": 4.863, "c": 5.157}, "sites": [["In", "2a", 0.75, 0.25, 0], ["Bi", "2c", 0.25, 0.25, 0.3667]], "relaxed_in": "r²SCAN+rVV10", "before_relaxation": {"source": "a measured one from the Crystallography Open Database", "space_group": "P4/nmm", "origin_choice": 2, "cell": {"a": 5.005, "c": 4.771}, "sites": [["In", "2a", 0.75, 0.25, 0], ["Bi", "2c", 0.25, 0.25, 0.393]]}}, "notes_on_the_results": {"notes": ["DFT reaches this structure both by itself and after a learned potential has taken the relaxation's first steps. No distortion of lower symmetry was looked for, except any that an order of spins or orbitals brings, so the crystal may be unstable against one.", "Its cell's c ends 8% longer than in the measured structure from which it began, which is beyond the usual error.", "The strongest bonds, judged by their lengths, form layers, and the shortest contact between those is Bi–Bi at 3.70 Å.", "The crystal lies 12 meV per atom above another structure of this formula, one from the Materials Project in space group F-43m. That structure has a formation energy of −0.040 eV per atom and 37.9 Å³ per atom, and is listed with 2 atoms in its primitive cell. On its own mesh of k-points, that structure's gap is zero in r²SCAN+rVV10.", "The relaxed crystal is itself among the listed phases, one from the Materials Project, and the Materials Project or the COD lists a sample in its space group.", "No moments survive from a start with parallel spins.", "Its electrons could fill whole bands, but these overlap the next by at least 1.96 eV.", "No value is given for the states at the Fermi level with spin–orbit coupling, since the states vary too steeply with energy there for an average to describe them."]}, "run_times": {"relaxation_and_ground_state": ["r²SCAN+rVV10 single point, 4 runs (4 atoms): from 3 s (250 k-points, light settings) to 17 s (5×5×5 k-mesh, spin-polarised) on 4 vCPUs, summing to 39 s.", "r²SCAN+rVV10 relaxation, 5 runs (4 atoms): from 7 s (128 k-points, 3 steps) to 50 s (320 k-points, 10 steps) on 4 vCPUs (AMD EPYC), summing to 2.0 min.", "r²SCAN+rVV10 relaxation (4 atoms, 1,764 k-points, 9 steps): 41 s on 16 vCPUs (Intel Xeon).", "r²SCAN+rVV10 single point with band energies (4 atoms, 360 k-points, bands at 186 k-points): 10 s on 4 vCPUs (AMD EPYC).", "r²SCAN+rVV10 single point with density of states (4 atoms, 1,296 k-points): 9 s on 4 vCPUs (AMD EPYC).", "r²SCAN+rVV10+SOC single point with density of states (4 atoms, 1,296 k-points): 44 s on 16 vCPUs (AMD EPYC).", "Together these used 35 vCPU-minutes."]}}